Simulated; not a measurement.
{"formula": "PuBr4", "space_group": "C2/c", "property": "effective masses", "method": {"name": "r²SCAN+rVV10 without spin–orbit coupling or phonons, as the bare bands' conductivity masses, averaged over each edge's carriers at 300 K", "program": "The DFT code and BoltzTraP2 26.3.1", "known_error": "We have no test on magnets or on bands as narrow as its electrons', whose masses depend strongly on the functional, and whose real carriers often hop as small polarons."}, "notes": ["A carrier's mass is the harmonic mean over directions.", "The distance to the next band is the least at one k-point, among the states within 0.1 eV of the edge.", "A density-of-states mass is that of one band with both spins which would hold as many carriers.", "The moments are held in their order, which a real crystal may have lost at 300 K. Another order, even of nearly the same energy, can halve or double a heavy mass.", "In reality an actinide's 5f bands are much changed by spin–orbit coupling and by correlation, which are left out, so the figures for any edge that is made of them are only a rough guide.", "The remaining notes are on the crystal's structure and ground state.", "A partly filled 5f shell has several states in r²SCAN, and a calculation can end in one that is up to 0.1 eV per atom above the lowest, with another gap and another ranking of the magnetic orders.", "r²SCAN puts the filled 5f levels of plutonium too high and the empty ones too low, so the real gap may be much wider than r²SCAN's, as it was by 1.5 to 2 eV in our tests of three dioxides.", "r²SCAN+rVV10 can choose the wrong magnetic order, or give one to a crystal that really has none."], "caution": "Some of these results are doubtful; see the notes after them.", "values": {"electron_mass_mₑ": 14, "electron_masses_by_direction_mₑ": {"at 20° from c": 8.8, "along b": 14, "at 10° from [10−1]": 31}, "electron_density_of_states_mass_mₑ": 6.2, "effective_density_of_conduction_states_at_300_K_per_cm3": 3.9e+20, "conduction_bottom_at": "Γ", "distance_to_the_next_conduction_band_of_its_spin_eV": 0.0, "distance_to_the_conduction_bottom_of_the_other_spin_eV": 1.31, "hole_mass_mₑ": 2.9, "hole_masses_by_direction_mₑ": {"at 2° from [101]": 1.3, "along b": 4.1, "at 28° from the normal to the ab plane": 30}, "hole_density_of_states_mass_mₑ": 3.1, "effective_density_of_valence_states_at_300_K_per_cm3": 1.3e+20, "valence_top_at": "Γ", "distance_to_the_next_valence_band_of_its_spin_eV": 0.04, "distance_to_the_valence_top_of_the_other_spin_eV": 0.21}, "structure": {"cell": {"a": 12.575, "b": 7.648, "c": 7.282, "beta": 89.88}, "sites": [["Pu", "4e", 0, 0.1497, 0.25], ["Br", "8f", 0.12, 0.1208, 0.9242], ["Br", "8f", 0.1327, 0.3812, 0.3897]], "relaxed_in": "r²SCAN+rVV10", "starting_structure": "a calculated one from the Open Quantum Materials Database"}, "ground_state": {"method": "r²SCAN+rVV10", "program": "dft", "energy_above_hull_meV_per_atom": 44, "magnetic_order": "ferromagnetic", "kind_of_order_is_decided_in_this_method": false}, "notes_on_the_results": {"notes": ["The gap of these bands, 0.69 eV, is well under HSE06's, 1.55, so their edges may be other states than the real ones, or have other shapes.", "The remaining notes are on the crystal's structure and ground state.", "The crystal lies 44 meV per atom above another structure of this formula, one built by analogy with a form of ThBr₄, in space group C2/c too but 16% smaller in volume.", "The ground state's moments on plutonium are the spins alone, without the orbital moments that spin–orbit coupling brings. The real moments on plutonium, and their order, may be quite different, or they may vanish.", "The magnetic order is undecided, since the lowest states are too close to rank with confidence.", "The gap depends on the order: in r²SCAN+rVV10 and on the same k-points, another state, with opposed spins and no net moment, has a gap that is 0.10 eV wider."]}, "run_times": {"this_property": ["r²SCAN+rVV10 single point with band energies, 7 runs (10 atoms, 144 k-points, spin-polarised): from 57 s (bands at 1 k-point) to 1.9 min (bands at 320 k-points) on 16 vCPUs (Intel Xeon), summing to 10 min.", "BoltzTraP2, band interpolation and Boltzmann transport (10 atoms, 14 bands, 703 irreducible k-points): 22 s on 4 vCPUs (AMD EPYC).", "Together these used 2.7 vCPU-hours."]}}